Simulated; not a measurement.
{"formula": "Sc6MgIr5", "space_group": "Immm", "property": "Bader charges", "method": {"name": "r²SCAN, with Bader's analysis of the density", "program": "our DFT code", "known_error": "In our tests on over 100 crystals, our DFT code's and VASP's mean charges of an element differed by 0.01 e in the median, and by about 0.3 e at most, in perchlorates, where our DFT code's match a calculation with all the electrons."}, "notes": ["Sites are numbered by element in the order of the structure's list, and are given only where an element's atoms differ by 0.05 e or more.", "A Bader charge is not an oxidation state: in a salt it's usually smaller, and in an alloy it also counts how the atoms share the space.", "Our own script averages the atoms' charges, and gives any maximum of the density on a bond between two like atoms of a non-metal or metalloid to those atoms.", "Electrons between the atoms, as in an electride, count as an atom's unless the density has a maximum there.", "The values leave out spin–orbit coupling."], "structure": {"cell": {"a": 4.6, "b": 6.447, "c": 13.86}, "sites": [["Sc", "4g", 0, 0.261, 0], ["Sc", "8l", 0, 0.2447, 0.3288], ["Mg", "2b", 0, 0.5, 0.5], ["Ir", "2c", 0.5, 0.5, 0], ["Ir", "4i", 0, 0, 0.1624], ["Ir", "4j", 0.5, 0, 0.333]], "relaxed_in": "r²SCAN", "starting_structure": "a calculated one from the Alexandria database"}, "values": {"mean_charges_e": {"Sc": 1.57, "Mg": 1.41, "Ir": -2.17}, "charges_of_unlike_sites_e": {"Sc1": 1.53, "Sc2": 1.59, "Ir1": -2.57, "Ir2": -2.43, "Ir3": -1.72}, "mean_basin_volumes_Å3": {"Sc": 10.1, "Mg": 6.5, "Ir": 27.7}}, "ground_state": {"method": "r²SCAN", "program": "our DFT code", "energy_above_hull_meV_per_atom": 15, "magnetic_order": "none"}, "run_times": {"this_property": ["Our DFT code, r²SCAN single point with Bader charges (12 atoms, 480 k-points): 15 s on 16 vCPUs (AMD EPYC)."]}}